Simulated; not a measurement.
{"formula": "Na3Li(SO4)2·6H2O", "space_group": "R3c", "property": "the elastic constants, and the bulk, shear and Young's moduli, in HSE06+D3", "method": {"name": "small strains in HSE06, starting from the crystal as relaxed in HSE06+D3", "program": "dft", "run_in": "HSE06+D3", "as_run": ["The DFT code strained the relaxed crystal in HSE06+D3. Its stresses are corrected for a coarse k-mesh by runs of r²SCAN+rVV10."], "in_general": "The crystal is relaxed in HSE06, with D3 dispersion if its ground state is in HSE06+D3 or has layers, chains or molecules, and strained slightly along each independent direction, in its magnetic order. Each cell's atoms are relaxed on a coarse k-mesh, and r²SCAN's change of stress on a fine one corrects for that, except in magnetic, correlated or nearly gapless insulators. The moduli are Hill's means at 0 K. The DFT code relaxes the crystal and each strained cell's atoms, and gives the stresses. Our own scripts combine them and fit the constants."}, "notes": ["The DFT code strained the relaxed crystal in HSE06+D3. Its stresses are corrected for a coarse k-mesh by runs of r²SCAN+rVV10."], "values": {"bulk_modulus_in_HSE06+D3_in_GPa": 35, "shear_modulus_in_HSE06+D3_in_GPa": 17, "Young's_modulus_in_HSE06+D3_in_GPa": 45}, "structure": {"cell": {"a": 8.332, "c": 29.844}, "sites": [["Na", "18b", 0.0287, 0.2632, 0], ["Li", "6a", 0, 0, 0.2603], ["H", "18b", 0.0019, 0.3257, 0.8745], ["H", "18b", 0.0382, 0.4382, 0.4586], ["H", "18b", 0.1017, 0.34, 0.4246], ["H", "18b", 0.1488, 0.4562, 0.2396], ["S", "6a", 0, 0, 0.1486], ["S", "6a", 0, 0, 0.3987], ["O", "6a", 0, 0, 0.1971], ["O", "6a", 0, 0, 0.448], ["O", "18b", 0.0629, 0.1895, 0.3818], ["O", "18b", 0.1202, 0.427, 0.208], ["O", "18b", 0.1453, 0.4288, 0.4494], ["O", "18b", 0.1865, 0.4856, 0.2979]], "relaxed_in": "HSE06+D3", "starting_structure": "a calculated one from the Open Quantum Materials Database"}, "notes_on_the_results": {"notes": ["Elastic constants in GPa (atoms relaxed under strains of about 1%, x along a and y in the plane of a and b): C₁₁ = 60.4, C₁₂ = 24.3, C₁₃ = 22.0, C₃₃ = 61.7, C₄₄ = 15.7, C₁₄ = −2.5.", "A polycrystal, by Hill's mean: bulk modulus 35.5 GPa, shear modulus 17.3 GPa, Young's modulus 44.5 GPa, Poisson's ratio 0.29.", "Held at the hybrid's lattice and not its own, and with its atoms relaxed, r²SCAN+rVV10 gives a bulk modulus of 35.4 GPa and a shear modulus of 16.5 GPa."]}, "run_times": {"this_calculation": ["r²SCAN+rVV10 relaxation in a fixed cell for the elastic constants, 5 runs (64 atoms, 36 k-points): from 51 s (7 steps) to 2.0 min (6 steps) on 16 vCPUs, summing to 8.1 min.", "HSE06+D3 relaxation in a fixed cell for the elastic constants, 4 runs (64 atoms, 4 k-points, 4 steps): 18 to 39 s each on 16 vCPUs, summing to 2.0 min.", "r²SCAN+rVV10 single point for the elastic constants, 4 runs (64 atoms, 4 k-points): 10 to 11 s each on 4 vCPUs (AMD EPYC), summing to 42 s.", "r²SCAN+rVV10 single point for the elastic constants, 4 runs (64 atoms, 36 k-points): 18 to 30 s each on 16 vCPUs, summing to 98 s.", "Together these used 3.2 vCPU-hours."]}}